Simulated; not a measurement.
{"formula": "Sr2LaPd9", "space_group": "P6_3/mmc", "property": "plasma frequency and Fermi velocity", "method": {"name": "r²SCAN", "program": "The DFT code and BoltzTraP2 26.3.1", "known_error": "In our tests on 28 metals, its plasma frequencies missed the measured ones by 13% in the median and were mostly too high, most of all in the magnets Fe and FeSn, at 1.7 and 2.6 times the measured."}, "notes": ["BoltzTraP2 interpolated the bands from 12495 irreducible k-points. The sums over the Fermi surface are at 300 K, without spin–orbit coupling. The plasma frequency is Drude's, unscreened. All electrons are taken to have one mean free path λ, which isn't calculated. Correlations that make electrons heavier are left out."], "values": {"plasma_frequency_eV": 2.61, "rms_fermi_velocity_1e5_m_per_s": 3.02, "resistivity_times_mean_free_path_1e-16_ohm_m2": 23.4, "lowest_plasma_frequency_eV": 2.5, "highest_plasma_frequency_eV": 2.67, "resistivity_times_mean_free_path_along_best_axis_1e-16_ohm_m2": 23.1, "resistivity_times_mean_free_path_along_worst_axis_1e-16_ohm_m2": 23.6}, "structure": {"cell": {"a": 5.424, "c": 18.131}, "sites": [["Sr", "4f", "1/3", "2/3", 0.0393], ["La", "2c", "1/3", "2/3", 0.25], ["Pd", "2a", 0, 0, 0], ["Pd", "2b", 0, 0, 0.25], ["Pd", "2d", "1/3", "2/3", 0.75], ["Pd", "12k", 0.1673, 0.3346, 0.6258]], "relaxed_in": "r²SCAN", "starting_structure": "a calculated one from the Alexandria database"}, "ground_state": {"method": "r²SCAN", "program": "dft", "energy_above_hull_meV_per_atom": 4, "magnetic_order": "none"}, "notes_on_the_results": {"notes": ["The plasma frequency is 2.67 eV in the ab plane and 2.50 along c, with a root mean square of 2.61. On their own k-mesh, these sums have 0.55 states per eV and atom at the Fermi level.", "The resistivity times λ is 23.6 × 10⁻¹⁶ Ω m² in the ab plane and 23.1 along c, with a harmonic mean of 23.4."]}, "run_times": {"this_property": ["r²SCAN single point with band energies, 57 runs (24 atoms, 192 k-points): from 11 s (bands at 24 k-points) to 5.3 min (bands at 320 k-points) on 16 vCPUs, summing to 1.7 h.", "BoltzTraP2, band interpolation and Boltzmann transport, 6 runs (24 atoms, 12 bands): from 3 s (24 irreducible k-points) to 37 s (1,736 irreducible k-points) on 4 vCPUs (AMD EPYC), summing to 61 s.", "BoltzTraP2, band interpolation and Boltzmann transport, 2 runs (24 atoms, 12 bands): 2.2 min (4,620 irreducible k-points) and 23 min (12,495 irreducible k-points) on 32 vCPUs.", "Together these used 41 vCPU-hours."]}}